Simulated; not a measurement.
{"formula": "Sc3Ir7B2", "space_group": "Cmmm", "property": "relaxed structure and formation energy", "method": {"name": "r²SCAN", "program": "our DFT code", "known_error": "On alloys and other crystals with few anions or none in our tests, it missed measured formation enthalpies by 0.05 eV per atom and volumes by 1.5% on average. Its competing phases and elements may have used any of our builds. Put on one zero, their energies agreed within 0.13 meV per atom in nine of ten, but about one magnetic run in fifty ended in another state."}, "notes": ["A learned potential took the relaxation's first steps, and DFT finished it. No distortion of lower symmetry was looked for, except any that an order of spins or orbitals brings, so the crystal may be unstable against one.", "The values with spin–orbit coupling rest on a further run, with no atom moved. All the others leave it out. In our tests on six compounds, our DFT code and VASP differed by 0.01 eV per atom on average in the coupling's effect on the formation energy.", "The hull is built from a list of measured and predicted phases of these elements, in the same method. Most of those were relaxed by a learned potential and then loosely by DFT, which in a few left the potential's cell as it was.", "In our tests the cohesive energies of 22 transition metals missed by 0.4 eV per atom on average, and a compound carries its elements' errors in proportion.", "The states at the Fermi level are averaged over about 0.1 eV.", "A label such as Sc1 counts that element's sites, in the structure's order.", "The formation energy is relative to hcp Sc (ferromagnetic in r²SCAN, unlike the real metal; the moments lower that metal by about 40 meV per Sc atom), fcc Ir and α-rhombohedral B.", "Our list of phases has no other structure of this formula, so none was compared."], "values": {"formation_energy_eV_per_atom": -0.772, "energy_above_hull_meV_per_atom": 107, "cohesive_energy_eV_per_atom": 6.97, "band_gap_eV": 0.0, "states_at_fermi_level_per_eV_per_atom": 0.45, "unenhanced_sommerfeld_coefficient_mJ_per_K2_per_mol_of_atoms": 1.07, "density_g_per_cm3": 14.44, "volume_Å3_per_atom": 14.4, "magnetic_order": "none", "formation_energy_with_spin_orbit_eV_per_atom": -0.743, "band_gap_with_spin_orbit_eV": 0.0, "states_at_fermi_level_with_spin_orbit_per_eV_per_atom": 0.48, "dimensions_of_bonding": 3, "is_polar": false, "nearest_neighbours_Å": {"Ir–B": 2.02, "Sc–Ir": 2.8}, "neighbours": {"Sc1": "12 Ir (4 at 2.80, 4 at 2.86 and 4 at 2.89 Å) [cuboctahedron]", "Sc2": "10 Ir at 2.84 to 2.93 Å and 2 Sc at 3.15 Å", "Ir1, Ir2 and Ir3": "2 B at 2.06 to 2.24 Å (162 to 180° apart), 8 Ir at 2.81 to 3.11 Å and 4 Sc at 2.80 to 2.89 Å", "Ir4": "1 B at 2.02 Å, 6 Ir (2 at 2.72, 2 at 3.05 and 2 at 3.11 Å) and 6 Sc (4 at 2.91 and 2 at 2.93 Å)", "B": "6 Ir at 2.02 to 2.24 Å [BIr₆ octahedron, uneven bonds, angles 81 to 99°]"}, "lowest_mixture_of_other_formulas": [{"formula": "Sc2Ir6B", "space_group": "Fm-3m", "share_of_atoms": 0.5, "formation_energy_eV_per_atom": -0.825, "structure_is_from": "OQMD"}, {"formula": "Sc3Ir5B2", "space_group": "P4/mbm", "share_of_atoms": 0.389, "formation_energy_eV_per_atom": -0.961, "structure_is_from": "the Materials Project"}, {"formula": "Sc2Ir5B3", "space_group": "P4/mbm", "share_of_atoms": 0.111, "formation_energy_eV_per_atom": -0.839, "structure_is_from": "our own calculations"}], "energy_above_that_mixture_meV_per_atom": 107}, "structure": {"cell": {"a": 4.086, "b": 20.617, "c": 4.102}, "sites": [["Sc", "2a", 0, 0, 0], ["Sc", "4i", 0, 0.1917, 0], ["Ir", "2c", 0.5, 0, 0.5], ["Ir", "4i", 0, 0.4068, 0], ["Ir", "4j", 0, 0.0966, 0.5], ["Ir", "4j", 0, 0.2934, 0.5], ["B", "4j", 0, 0.3913, 0.5]], "relaxed_in": "r²SCAN", "before_relaxation": {"source": "a calculated one from the Alexandria database", "space_group": "Cmmm", "cell": {"a": 4.121, "b": 20.767, "c": 4.132}, "sites": [["Sc", "2a", 0, 0, 0], ["Sc", "4i", 0, 0.1915, 0], ["Ir", "2c", 0.5, 0, 0.5], ["Ir", "4i", 0, 0.4066, 0], ["Ir", "4j", 0, 0.0967, 0.5], ["Ir", "4j", 0, 0.2932, 0.5], ["B", "4j", 0, 0.3916, 0.5]]}}, "notes_on_the_results": {"notes": ["No lower state came from starting with parallel or opposed spins."]}, "run_times": {"relaxation_and_ground_state": ["The learned potential PET-MAD, first guess at the structure, which DFT may not use (12 atoms): 9 s on 4 vCPUs (AMD EPYC).", "Our DFT code, r²SCAN single point, 8 runs (12 atoms): from 12 s (243 k-points, light settings) to 29 s (243 k-points, spin-polarised, light settings) on 4 vCPUs, summing to 2.7 min.", "Our DFT code, r²SCAN single point, 5 runs: from 14 s (12 atoms, 560 k-points) to 50 s (24 atoms, 144 k-points, spin-polarised, light settings) on 16 vCPUs (Intel Xeon), summing to 2.4 min.", "Our DFT code, r²SCAN relaxation (12 atoms, 270 k-points, 6 steps): 19 s on 16 vCPUs (Intel Xeon).", "Our DFT code, r²SCAN single point with band energies (12 atoms, 240 k-points, bands at 254 k-points): 26 s on 16 vCPUs (Intel Xeon).", "Our DFT code, r²SCAN single point with density of states (12 atoms, 100 k-points, 800-point k-mesh for the density of states): 13 s on 16 vCPUs (Intel Xeon).", "Our DFT code, r²SCAN+SOC single point with density of states (12 atoms, 100 k-points, 800-point k-mesh for the density of states): 43 s on 16 vCPUs (Intel Xeon).", "Together these used 77 vCPU-minutes."]}}